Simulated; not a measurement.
{"title": "On bare bixbyite Y₂O₃(111), one Y atom takes 3 Cl and then 2 THF", "sort": "ligand addition", "process": "A model of a step in thermal atomic layer etching. Materials and reagents are varied systematically, so this pair needn't be a known or workable etch.", "surface": "bare bixbyite Y₂O₃(111). The reacting atom is one of the top Y atoms, chosen for its low coordination. It starts with 5 O as neighbours.", "notation": "Each energy is that of its equation's right side less the left, so it's negative where energy is released. What isn't in square brackets is a gas. THF is tetrahydrofuran.", "series": [{"series": "On oxides, a metal atom takes 3 Cl and then 2 THF", "what_changes": "the surface", "here": "bare bixbyite Y₂O₃(111)"}, {"series": "On the (111) face of a bixbyite oxide, a metal atom takes 3 Cl and then 2 THF", "what_changes": "the compound", "here": "Y₂O₃"}, {"series": "On bare bixbyite Y₂O₃(111), one Y atom takes 3 Cl and then 2 of a neutral base", "what_changes": "the ligand", "here": "THF"}, {"series": "On bare bixbyite Y₂O₃(111), one Y atom takes 3 Cl and then one THF after another", "what_changes": "their number", "here": 2}], "method": {"slab": "The slab was cut from the bulk crystal, with 3 trilayers, of which the lowest is held. Its back is bare and relaxed. For this record DFT relaxed all but the 40 held atoms of the slab's 120 (Y₄₈O₇₂), in a periodic cell of 14.97 by 14.97 Å at 120° (1.94 nm²) that is 27.5 Å high.", "dft": "Plane-wave PAW DFT in our DFT code, with a cutoff of 570 eV (around which the plane waves fade out), the Γ point alone, Gaussian smearing of 0.02 eV and a dipole correction. Each gas is one molecule in a box, at the same cutoff. Structures were converged on r²SCAN+rVV10's own forces, to 0.03 eV/Å unless a doubt says otherwise, by our optimiser, in which a learned potential only chooses the next point. Each energy is then a single point with a search for lower electronic states, magnetic ones included. The values in HSE06-D3(BJ), rev-vdW-DF2, RPBE and ωB97M-V are such single points on r²SCAN+rVV10's structures, and not those methods' own minima or saddles. RPBE has no dispersion term, so can put a state that dispersion binds, as it does a large adsorbed molecule, far too high.", "search": "Each changed surface was searched with the potential PET-MAD-S 1.6, learned from r²SCAN without spin, with D3(BJ) added, in 480 to 1104 relaxations from random starts, short hot dynamics, ligands placed anew, hops of anions and hops of protons. Only forms in which every ligand is whole and bonded to the reacting atom, and no other metal atom has moved by over 1.6 Å, were counted. Those counts include a deeper search, from new starts and with more moves of anions, for the surface with 3 Cl and 1 THF on its Y atom and 3 H on its O atoms, the surface with 3 Cl and 2 THF on its Y atom and 3 H on its O atoms and the surface without its Y atom and with 3 H in its place. Some of its starts had the Cl and OH where other ligands' searches had put them. The vacancy was also searched without the limit on moves, which gained 0.1 eV at most. Molecules' shapes and spins were searched with the learned potential OrbMol-v2. DFT relaxed the lowest one or few of each, and its own lowest is given. A lower form may exist.", "crystal": "The bulk crystal is Y₂O₃ in the space group Ia-3, relaxed in r²SCAN+rVV10, with a 3×3×3 mesh of k-points."}, "known_errors": ["This sort of step hasn't been checked against measurements on surfaces.", "A search with twice the effort and another seed led DFT to a form of one of the changed surfaces over 0.1 eV lower in 11 of 46 repeated cases (by up to 1.33 eV). Those repeats were made without any deeper search. On halides, slabs with 1.5 to 2.1 times the atoms changed 12 cases' energies by 0.076 eV on average (2.1% of their mean size), and by at most 0.22. VASP, on the same structures and where it found the same total moments, changed 26 cases' energies by 0.035 eV on average (1.3% of their mean size), and by at most 0.18. A finer k-mesh changed 24 cases' energies by 0.007 eV on average (0.2% of their mean size), and by at most 0.08.", "With two or more ligands on the atom, one search alone can miss a far lower form. ", "Molecules and crystals passed our check of the changes between like cases, against measured or tabulated enthalpies, which include the vibrations that these energies lack. r²SCAN+rVV10's mean errors, with their shares of the enthalpies' mean size, were 0.17 eV (5%) for 19 sublimations of halides, 0.10 eV (9%) for 13 gaseous dimers and adducts, 0.31 eV (33%) for 9 gas reactions that each exchange two to four F for Cl (half of it from InF₃ alone) and 0.33 eV (35%) for 4 reactions that form gaseous acetylacetonates. In the first two groups its values mostly lie above the enthalpies. On r²SCAN+rVV10's structures the four shares were 4, 8, 50 and 52% in HSE06-D3(BJ); 11, 10, 39 and 46% in rev-vdW-DF2; 43, 42, 41 and 53% in RPBE; 4, 5, 35 and 24% in ωB97M-V.", "Energies are electronic ones, extrapolated to no smearing, with no zero-point, thermal or entropy terms and no spin–orbit coupling. They hold for this slab and coverage, and the slab's size wasn't varied for this case.", "These are differences between minima. No barrier was calculated, nor any decomposition of the ligands, and each gas is the one written molecule, though some would condense or form larger ones."], "values": [{"quantity": "energy to take up the last ligand", "definition": "[the surface with 3 Cl and 1 THF on its Y atom and 3 H on its O atoms] + THF → [the surface with 3 Cl and 2 THF on its Y atom and 3 H on its O atoms]", "eV": {"r²SCAN+rVV10": -0.59, "HSE06-D3(BJ)": -0.57, "rev-vdW-DF2": -0.46, "RPBE": 0.55, "ωB97M-V": -0.66}, "agreement": "The 4 methods with dispersion agree on the sign, and span 0.20 eV, or 34% of r²SCAN+rVV10's value. RPBE, without dispersion, has the opposite sign to r²SCAN+rVV10."}, {"quantity": "energy for the atom to leave with its ligands", "definition": "[the surface with 3 Cl and 2 THF on its Y atom and 3 H on its O atoms] → [the surface without its Y atom and with 3 H in its place] + YCl₃(THF)₂", "eV": {"r²SCAN+rVV10": 5.98, "HSE06-D3(BJ)": 6.17, "rev-vdW-DF2": 5.3, "RPBE": 2.6, "ωB97M-V": 6.45}, "agreement": "The 4 methods with dispersion agree on the sign, and span 1.15 eV, or 19% of r²SCAN+rVV10's value. RPBE, without dispersion, has the same sign as r²SCAN+rVV10."}, {"quantity": "energy of the whole removal from this site", "definition": "[the starting surface] + 3 HCl + 2 THF → [the surface without its Y atom and with 3 H in its place] + YCl₃(THF)₂", "eV": {"r²SCAN+rVV10": -3.03, "HSE06-D3(BJ)": -2.88, "rev-vdW-DF2": -2.7, "RPBE": -2.43, "ωB97M-V": -2.94}, "agreement": "The 4 methods with dispersion agree on the sign, and span 0.33 eV, or 11% of r²SCAN+rVV10's value. RPBE, without dispersion, has the same sign as r²SCAN+rVV10."}, {"quantity": "energy of the whole removal from the bulk crystal", "definition": "[one Y atom's share of the bulk crystal] + 3 HCl + 2 THF → YCl₃(THF)₂ + 1.5 H₂O", "eV": {"r²SCAN+rVV10": -1.62, "HSE06-D3(BJ)": -1.48, "rev-vdW-DF2": -1.45, "RPBE": -1.55, "ωB97M-V": -1.56}, "agreement": "The 4 methods with dispersion agree on the sign, and span 0.17 eV, or 10% of r²SCAN+rVV10's value. RPBE, without dispersion, has the same sign as r²SCAN+rVV10."}], "notes": ["In the search for the surface with 3 Cl and 1 THF on its Y atom and 3 H on its O atoms, the learned potential met a form 1.01 eV below its own lowest, in which a ligand was no longer bonded to the reacting atom, and which DFT didn't calculate. That form was passed over, so the state may be metastable.", "With 3 Cl and 1 THF, 1 Cl lies under the surface, and no way there was calculated. So that state's energy isn't that of binding on top.", "With 3 Cl and 1 THF, 2 of the surface's own O have changed site. That state's energy includes this, on which the methods can differ much.", "In the search for the surface with 3 Cl and 2 THF on its Y atom and 3 H on its O atoms, the learned potential met a form 1.01 eV below its own lowest, in which a ligand was no longer bonded to the reacting atom, and which DFT didn't calculate. That form was passed over, so the state may be metastable.", "With 3 Cl and 2 THF, 1 Cl lies under the surface, and no way there was calculated. So that state's energy isn't that of binding on top.", "With 3 Cl and 2 THF, 2 of the surface's own O have changed site. That state's energy includes this, on which the methods can differ much."], "states": {"about": "All of these are r²SCAN+rVV10's, unless a key names another method. An atom's number is its place in the cell, and a bonded neighbour is any atom within about 1.3 times the sum of the covalent radii. A slab's gap and edges are those of the whole thin slab at its k-points, surface states and underside included, so they aren't the material's own. Where a molecule has no bound empty level, its LUMO is a state of its box. The dipole is the whole cell's, and is positive where its positive end is on top. Numbers differ from state to state. Positions are those of the reacting atom, its ligands and their bonded neighbours, or of the atoms around a vacancy, with the vacuum along +z.", "each": [{"state": "the starting surface", "formula": "Y₄₈O₇₂", "bonded_neighbours_Å": {"Y106": "O115 2.18, O80 2.20, O111 2.24, O109 2.24, O88 2.40"}, "bonds_that_tie_it_to_the_surface_Å": {"Y106": [2.18, 2.2, 2.24, 2.24, 2.4]}, "bader_charges_e": {"Y106": 2.19}, "gap_eV": {"r²SCAN+rVV10": 3.51, "HSE06-D3(BJ)": 4.38}, "band_edges_from_the_vacuum_eV": {"r²SCAN+rVV10": {"highest_filled": -5.7, "lowest_empty": -2.19}, "HSE06-D3(BJ)": {"highest_filled": -6.37, "lowest_empty": -1.99}}, "dipole_e_Å": 0.0}, {"state": "the surface with 3 Cl and 1 THF on its Y atom and 3 H on its O atoms", "formula": "Y₄₈C₄H₁₁O₇₃Cl₃", "other_starts_relaxed_by_dft_lie_higher_by_eV": [0.0, 1.48, 1.48, 1.68, 1.86, 1.98], "bonded_neighbours_Å": {"Y106": "O115 2.15, O111 2.19, O88 2.27, O124 2.36, Cl121 2.70, Cl139 2.93, Cl137 3.16", "H122": "O80 0.96", "H123": "O119 0.96", "H138": "O112 0.96"}, "bonds_that_tie_it_to_the_surface_Å": {"Y106": [2.15, 2.19, 2.27]}, "ligands'_bonds_to_metal_atoms_Å": ["Cl: Cl121–Y53 2.74, Cl121–Y60 2.74, Cl121–Y68 3.13, Cl121–Y106 2.70", "THF: O124–Y106 2.36", "Cl: Cl137–Y99 2.85, Cl137–Y103 2.92, Cl137–Y106 3.16", "Cl: Cl139–Y101 2.95, Cl139–Y104 2.79, Cl139–Y106 2.93"], "rise_from_its_starting_place_Å": 0.8, "bader_charges_e": {"Y106": 2.2, "Cl121": -0.82, "O124": -1.13, "Cl137": -0.82, "Cl139": -0.81, "sum over the ligands": -2.42}, "gap_eV": {"r²SCAN+rVV10": 3.57, "HSE06-D3(BJ)": 4.42}, "dipole_e_Å": 0.41}, {"state": "the surface with 3 Cl and 2 THF on its Y atom and 3 H on its O atoms", "formula": "Y₄₈C₈H₁₉O₇₄Cl₃", "other_starts_relaxed_by_dft_lie_higher_by_eV": [0.05, 0.12, 1.67, 1.68, 1.9, 1.93, 1.98, 2.02], "bonded_neighbours_Å": {"Y106": "O115 2.17, O111 2.21, O88 2.46, O139 2.55, O126 2.62, Cl152 2.83, Cl123 2.85, Cl122 2.93", "H121": "O109 0.96", "H124": "O80 0.96", "H125": "O119 0.96"}, "bonds_that_tie_it_to_the_surface_Å": {"Y106": [2.17, 2.21, 2.46]}, "ligands'_bonds_to_metal_atoms_Å": ["Cl: Cl122–Y101 2.93, Cl122–Y104 2.79, Cl122–Y106 2.93", "Cl: Cl123–Y99 2.89, Cl123–Y103 3.00, Cl123–Y106 2.85", "THF: O126–Y106 2.62", "THF: O139–Y106 2.55", "Cl: Cl152–Y53 2.75, Cl152–Y60 2.75, Cl152–Y68 3.07, Cl152–Y106 2.83"], "rise_from_its_starting_place_Å": 1.01, "bader_charges_e": {"Y106": 2.23, "Cl122": -0.8, "Cl123": -0.81, "O126": -1.12, "O139": -1.12, "Cl152": -0.81, "sum over the ligands": -2.44}, "gap_eV": {"r²SCAN+rVV10": 3.55, "HSE06-D3(BJ)": 4.4}, "band_edges_from_the_vacuum_eV": {"r²SCAN+rVV10": {"highest_filled": -5.11, "lowest_empty": -1.56}, "HSE06-D3(BJ)": {"highest_filled": -5.78, "lowest_empty": -1.39}}, "dipole_e_Å": 0.58}, {"state": "THF", "formula": "C₄H₈O", "bader_charges_e": {"O1": -1.09}}, {"state": "the surface without its Y atom and with 3 H in its place", "formula": "Y₄₇H₃O₇₂", "other_starts_relaxed_by_dft_lie_higher_by_eV": [0.07, 0.17], "bonded_neighbours_Å": {"H120": "O108 0.97", "H121": "O110 0.96", "H122": "O114 0.96", "O80": "Y60 2.18, Y53 2.19, Y68 2.25", "O108": "H120 0.97, Y106 2.28, Y99 2.29", "O88": "Y99 2.20, Y68 2.22, Y103 2.22", "O114": "H122 0.96, Y103 2.25, Y98 2.29", "O110": "H121 0.96, Y104 2.28, Y101 2.30"}, "gap_eV": {"r²SCAN+rVV10": 3.47, "HSE06-D3(BJ)": 4.33}, "dipole_e_Å": 0.17}, {"state": "YCl₃(THF)₂", "formula": "YC₈H₁₆O₂Cl₃", "bonded_neighbours_Å": {"Y1": "O5 2.33, O18 2.33, Cl4 2.50, Cl2 2.51, Cl3 2.51"}, "bader_charges_e": {"Y1": 2.18, "Cl2": -0.76, "Cl3": -0.76, "Cl4": -0.76, "O5": -1.13, "O18": -1.13}, "homo_lumo_gap_eV": {"r²SCAN+rVV10": 6.29, "HSE06-D3(BJ)": 6.98}}, {"state": "HCl", "formula": "HCl", "bonded_neighbours_Å": {"H1": "Cl2 1.28"}, "bader_charges_e": {"H1": 0.29, "Cl2": -0.29}}, {"state": "H₂O", "formula": "H₂O", "bonded_neighbours_Å": {"H1": "O2 0.96"}, "bader_charges_e": {"H1": 0.57, "O2": -1.14}}]}, "run_times": ["r²SCAN+rVV10 relaxation in our DFT code, with the learned potential PET-MAD choosing the steps, 27 runs (120 to 152 atoms): 65 to 783 s each on 16 vCPUs (AMD EPYC, Intel Xeon, Intel Xeon 6975P-C).", "r²SCAN+rVV10 single point in our DFT code, with a search for lower electronic states, 27 runs (120 to 152 atoms): 119 to 612 s each on 16 vCPUs (AMD EPYC, AMD EPYC 9755, Intel Xeon, Intel Xeon 6975P-C, Intel Xeon Platinum 8259CL).", "search for low forms with the learned potential PET-MAD and D3(BJ), 26 runs (122 to 152 atoms): 953 to 7,465 s each on 16 vCPUs (AMD EPYC, Intel Xeon).", "search for low forms with the learned potential PET-MAD and D3(BJ) (120 atoms): 2,345 s on 32 vCPUs (AMD EPYC).", "rev-vdW-DF2 single point in our DFT code, with a search for lower electronic states, 5 runs (120 to 152 atoms): 70 to 164 s each on 16 vCPUs (AMD EPYC, Intel Xeon, Intel Xeon 6975P-C).", "RPBE single point in our DFT code, with a search for lower electronic states, 5 runs (120 to 152 atoms): 57 to 233 s each on 16 vCPUs (AMD EPYC, Intel Xeon, Intel Xeon Platinum 8259CL).", "HSE06-D3(BJ) single point in our DFT code, with a search for lower electronic states, 3 runs (120 to 122 atoms): 18 to 21 s each on one H200.", "ωB97M-V single point in our DFT code, with a search for lower electronic states, 2 runs (120 to 122 atoms): 44 to 51 s each on one H200.", "HSE06-D3(BJ) single point in our DFT code, with a search for lower electronic states, 2 runs (139 to 152 atoms): 26 s each on one H100.", "ωB97M-V single point in our DFT code, with a search for lower electronic states, 3 runs (122 to 152 atoms): 59 to 62 s each on one H100.", "search for a molecule's low forms with the learned potential OrbMol-v2, 4 runs (2 to 30 atoms): 8 to 116 s each on 8 vCPUs (AMD EPYC).", "r²SCAN+rVV10 relaxation of a molecule in our DFT code, with the learned potential OrbMol-v2 choosing the steps, 4 runs (2 to 30 atoms): 13 to 276 s each on 16 vCPUs (AMD EPYC, Intel Xeon).", "r²SCAN+rVV10 single point of a molecule in our DFT code, with a search for lower electronic states, 3 runs (2 to 13 atoms): 32 to 41 s each on 8 vCPUs (AMD EPYC).", "rev-vdW-DF2 single point of a molecule in our DFT code, with a search for lower electronic states, 3 runs (2 to 13 atoms): 18 to 26 s each on 8 vCPUs (AMD EPYC).", "RPBE single point of a molecule in our DFT code, with a search for lower electronic states, 3 runs (2 to 13 atoms): 9 to 13 s each on 8 vCPUs (AMD EPYC).", "HSE06-D3(BJ) single point of a molecule in our DFT code, with a search for lower electronic states, 3 runs (2 to 13 atoms): 17 to 38 s each on 8 vCPUs (AMD EPYC).", "a run of our DFT code that needed more memory (13 atoms): 41 s on 8 vCPUs (AMD EPYC).", "ωB97M-V single point of a molecule in our DFT code, with a search for lower electronic states (13 atoms): 18 s on one H200.", "r²SCAN+rVV10 single point of a molecule in our DFT code, with a search for lower electronic states (30 atoms): 104 s on 16 vCPUs (Intel Xeon).", "rev-vdW-DF2 single point of a molecule in our DFT code, with a search for lower electronic states (30 atoms): 87 s on 16 vCPUs (AMD EPYC).", "RPBE single point of a molecule in our DFT code, with a search for lower electronic states (30 atoms): 23 s on 16 vCPUs (AMD EPYC).", "HSE06-D3(BJ) single point of a molecule in our DFT code, with a search for lower electronic states (30 atoms): 14 s on one H100.", "ωB97M-V single point of a molecule in our DFT code, with a search for lower electronic states (30 atoms): 21 s on one H100.", "ωB97M-V single point of a molecule in our DFT code, with a search for lower electronic states, 2 runs (2 to 3 atoms): 60 to 66 s each on 8 vCPUs (AMD EPYC).", "r²SCAN+rVV10 single point of the bulk crystal in our DFT code, with a search for lower electronic states (40 atoms): 28 s on 16 vCPUs (AMD EPYC).", "rev-vdW-DF2 single point of the bulk crystal in our DFT code, with a search for lower electronic states (40 atoms): 12 s on 16 vCPUs (AMD EPYC).", "RPBE single point of the bulk crystal in our DFT code, with a search for lower electronic states (40 atoms): 16 s on 16 vCPUs (AMD EPYC).", "HSE06-D3(BJ) single point of the bulk crystal in our DFT code, with a search for lower electronic states (40 atoms): 26 s on one H200.", "ωB97M-V single point of the bulk crystal in our DFT code, with a search for lower electronic states (40 atoms): 66 s on one H200."]}